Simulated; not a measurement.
{"formula": "Cs5BiMo4O16", "space_group": "C2/c", "property": "point defect", "of": {"defect": "Sn on Bi's site"}, "method": {"name": "HSE06 supercell at one k-point, with the atoms held where r²SCAN left them after a search in PBEsol, and corrected for its size", "program": "VASP 6.6.1, with our DFT code for the band gap and the permittivities, and pydefect 0.10.1 for the correction"}, "notes": ["Charges from +1 to −1 were calculated, in a supercell of 104 atoms whose images lie 11.0 Å apart. There, at one mean-value k-point, away from Γ, VASP relaxed nine defect structures with PBEsol, and then, with r²SCAN, the best at each charge that the defect held. A relaxation stops, often at its first step in the second functional, once it is predicted to gain under 4 meV more in the first or 8 meV in the second, and that gain is counted. One that runs out of steps may have up to 50 meV left. The size correction (after Kumagai and Oba) uses a static permittivity of 7.6 to 14.1 by axis.", "Only the nearest neighbours are listed, so longer bonds may be left out.", "In such a compound of Bi and Mo, HSE06's gap may be too wide as well as too narrow, and the levels' depths err with it.", "The remaining notes are on the crystal's structure and ground state.", "With spin–orbit coupling a gap in r²SCAN is usually too narrow, so it needn't be nearer the real one than the gap without."], "caution": "The crystal's structure or ground state is in some doubt; see the notes after the results.", "structure": {"cell": {"a": 8.393, "b": 25.449, "c": 10.475, "beta": 109.98}, "sites": [["Cs", "4e", 0, 0.0606, 0.25], ["Cs", "8f", 0.1106, 0.4405, 0.9434], ["Cs", "8f", 0.121, 0.1879, 0.948], ["Bi", "4e", 0, 0.3043, 0.25], ["Mo", "8f", 0.2094, 0.3122, 0.6386], ["Mo", "8f", 0.2247, 0.0725, 0.6468], ["O", "8f", 0.0027, 0.0753, 0.5799], ["O", "8f", 0.0268, 0.31, 0.4829], ["O", "8f", 0.1084, 0.1792, 0.4024], ["O", "8f", 0.1918, 0.363, 0.7453], ["O", "8f", 0.1893, 0.3658, 0.2648], ["O", "8f", 0.1996, 0.4388, 0.4862], ["O", "8f", 0.2119, 0.4809, 0.2419], ["O", "8f", 0.2284, 0.2511, 0.727]], "relaxed_in": "r²SCAN", "starting_structure": "a calculated one from the Materials Project"}, "values": {"host_band_gap_eV": 4.87, "stable_charges": [1, -1], "transition_levels": [{"charges": "+1/-1", "above_valence_band_eV": 3.1, "below_conduction_band_eV": 1.77}]}, "ground_state": {"method": "r²SCAN", "program": "our DFT code", "energy_above_hull_meV_per_atom": 0, "magnetic_order": "none"}, "notes_on_the_results": {"notes": ["VASP then ran HSE06 on three of the defect's structures and on the perfect cell, with the atoms held. Those are the states that were stable in r²SCAN or might become so, and the hybrid hasn't tested any other charge. The valence-band top is the perfect cell's highest level, moved by r²SCAN's step from its k-point to the true top, and the gap of 4.9 eV is HSE06's by our DFT code. These values leave out spin–orbit coupling, which narrows the ground state's gap by 0.45 eV.", "As the Fermi level rises through the gap, the defect's charge goes from +1 to −1. (+1/−1) lies 3.10 eV above the valence-band top and 1.77 eV below the conduction-band bottom. It takes more than one electron at once (negative U), and there the charge 0 lies 0.74 eV higher.", "Counting from the valence-band top, the study from r²SCAN's energies, in the same gap, has (+1/−1) at 3.11 eV.", "At a charge of −1, it has 4 O at 2.18 to 2.56 Å, where Bi had 6 O at 2.20 to 2.62 Å (of which 2 O are now 2.98 Å away). At a charge of +1, it has 6 O at 2.05 to 2.09 Å, where Bi had 6 O at 2.20 to 2.62 Å.", "The remaining notes are on the crystal's structure and ground state.", "The ground state's band edges weren't searched for again with spin–orbit coupling, so its gap with that may be too wide.", "Without spin–orbit coupling, a wide gap in r²SCAN of an oxide of Bi is typically within about 10% of the measured edge of absorption."], "on_the_method": {"known_error": "Twenty donors' levels were 0.13 eV from measured ones on average, but the eight deeper than 0.1 eV were 0.3 off and the worst 1.2."}}, "run_times": {"this_property": ["Our DFT code, r²SCAN single point (52 atoms, 10 k-points): 12 s on 16 vCPUs (AMD EPYC).", "Our DFT code, HSE06 single point with band energies (52 atoms, 6 k-points, bands at 1 k-point): 6.3 min on 32 vCPUs (Intel Xeon).", "Our DFT code, r²SCAN single point with band energies (52 atoms, 20 k-points, bands at 4 k-points): 53 s on 16 vCPUs (Intel Xeon).", "Our DFT code, r²SCAN DFPT Γ-point phonons, permittivity and Born charges with their ground state (52 atoms, 10 k-points, further k-points of its own for the field's response): 4.5 min on 16 vCPUs (AMD EPYC).", "pydefect, finite-size charge corrections, 10 runs: 2 to 4 s each on 4 vCPUs, summing to 26 s.", "Its runs, timed or not, include those on the perfect crystal, and the semilocal search for the defect's structures."]}}